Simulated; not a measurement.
{"formula": "Sb3O4Cl", "space_group": "P2/c", "property": "phonon spectrum", "method": {"name": "harmonic phonons by finite displacements in r²SCAN", "program": "The DFT code for the forces and phonopy 4.13 for the interpolation, with our own scripts for the force constants and sums", "known_error": "In our tests of r²SCAN on insulators without moments, the highest optical frequency at Γ, without any longitudinal shift, was typically 1.3% from the measured one (91 crystals) and the entropy at 298 K 1.2% (62), with nine in ten within about 6 and 4%, but one soft polar mode was 30% too low."}, "notes": ["The force constants are from frozen waves at 8 distinct wavevectors, on a superlattice that is at least 10 Å across.", "The LO–TO splitting is from Born charges and ε∞ found by perturbation theory with r²SCAN.", "The optical frequencies at Γ are without the shift of the longitudinal modes.", "The sums over the modes are given whether or not the crystal survives to each temperature, and leave out anharmonicity and thermal expansion.", "An instability between the calculated wavevectors could be missed, as could a weak one to a uniform strain.", "The Debye temperature is that of a Debye spectrum with the same mean frequency, and can lie far from the usual one, which rests on the sound waves.", "The dispersion's lines are in the reciprocal axes of the conventional cell, and run from Γ up to the wave that doubles the primitive cell. A point with * is interpolated, which is least sure for the lowest branches, and can make a real mode imaginary. At ζ = 0 the longitudinal modes have their shift for that direction.", "Wavevectors q are in the reciprocal axes of the conventional cell.", "The values leave out spin–orbit coupling.", "The remaining notes are on the crystal's structure and ground state.", "The gap in r²SCAN is typically 20 to 30% too narrow, by our tests."], "caution": "Some of these results are doubtful; see the notes after them.", "structure": {"cell": {"a": 9.817, "b": 5.32, "c": 5.643, "beta": 95.22}, "sites": [["Sb", "2e", 0, 0.1796, 0.25], ["Sb", "4g", 0.2931, 0.2939, 0.6995], ["O", "4g", 0.1162, 0.0847, 0.6032], ["O", "4g", 0.2099, 0.4736, 0.9544], ["Cl", "2f", 0.5, 0.2979, 0.25]], "relaxed_in": "r²SCAN", "starting_structure": "a calculated one from the Materials Project"}, "values": {"has_imaginary_modes": null, "highest_frequency_cm-1": 770, "optical_frequencies_at_gamma_cm-1": [38, 53, 60, 61, 76, 93, 101, 103, 114, 116, 125, 128, 130, 131, 140, 142, 158, 161, 163, 178, 185, 186, 217, 218, 220, 245, 269, 279, 286, 311, 370, 389, 389, 413, 424, 441, 466, 534, 546, 584, 614, 614, 659, 747, 754], "highest_longitudinal_frequency_at_gamma_cm-1": 770, "frequencies_at_zone_boundary_cm-1": {"q = (0, 1/2, 0)": [16, 37, 44, 48, 61, 75, 77, 80, 80, 90, 98, 107, 125, 130, 134, 136, 138, 147, 149, 158, 160, 168, 178, 189, 199, 208, 209, 212, 246, 256, 284, 297, 320, 375, 383, 404, 407, 430, 439, 470, 492, 573, 604, 615, 628, 653, 757, 767], "q = (1/2, 0, 0)": [23, 23, 39, 48, 50, 68, 76, 88, 90, 101, 102, 114, 121, 123, 129, 131, 132, 143, 157, 158, 166, 171, 189, 189, 192, 216, 222, 224, 245, 275, 283, 289, 310, 371, 386, 389, 412, 422, 461, 466, 547, 584, 613, 614, 638, 659, 746, 755], "q = (1/2, 1/2, 0)": [37, 41, 58, 59, 64, 72, 80, 80, 83, 100, 103, 104, 125, 131, 132, 134, 135, 140, 145, 155, 162, 163, 178, 185, 201, 207, 213, 214, 246, 261, 291, 297, 312, 378, 383, 401, 407, 430, 443, 453, 494, 587, 598, 615, 627, 646, 761, 763], "q = (1/2, 0, 1/2)": [42, 42, 55, 55, 69, 69, 91, 91, 100, 100, 107, 107, 115, 115, 136, 136, 149, 149, 155, 155, 175, 175, 182, 182, 208, 208, 225, 225, 253, 253, 286, 286, 332, 332, 400, 400, 428, 428, 446, 446, 534, 534, 617, 617, 712, 712, 735, 735], "q = (1/2, 1/2, 1/2)": [42, 42, 57, 57, 73, 73, 83, 83, 100, 100, 107, 107, 111, 111, 142, 142, 149, 149, 155, 155, 166, 166, 189, 189, 216, 216, 237, 237, 245, 245, 276, 276, 335, 335, 397, 397, 427, 427, 447, 447, 530, 530, 611, 611, 714, 714, 716, 716], "q = (0, 0, 1/2)": [47, 47, 59, 59, 83, 83, 92, 92, 93, 93, 105, 105, 121, 121, 128, 128, 149, 149, 159, 159, 174, 174, 178, 178, 207, 207, 222, 222, 253, 253, 289, 289, 339, 339, 401, 401, 427, 427, 442, 442, 533, 533, 617, 617, 715, 715, 733, 733], "q = (0, 1/2, 1/2)": [53, 53, 67, 67, 70, 70, 84, 84, 95, 95, 108, 108, 115, 115, 135, 135, 137, 137, 168, 168, 172, 172, 182, 182, 213, 213, 236, 236, 246, 246, 278, 278, 337, 337, 396, 396, 428, 428, 447, 447, 528, 528, 611, 611, 710, 710, 720, 720]}, "dispersion_cm-1": {"(ζ, 0, 0)": {"ζ = 0": [0, 0, 0, 53, 55, 60, 61, 93, 101, 103, 114, 116, 125, 128, 130, 131, 137, 140, 142, 161, 163, 178, 185, 186, 186, 217, 218, 228, 245, 279, 283, 286, 311, 370, 389, 389, 413, 424, 461, 466, 546, 584, 612, 614, 638, 659, 747, 754], "ζ = 1/4*": [14, 15, 29, 47, 55, 64, 65, 92, 99, 106, 106, 109, 122, 126, 129, 131, 135, 141, 151, 159, 165, 174, 187, 188, 190, 216, 220, 226, 245, 277, 283, 288, 311, 371, 388, 389, 413, 423, 461, 466, 547, 584, 613, 614, 638, 659, 746, 755], "ζ = 1/2": [23, 23, 39, 48, 50, 68, 76, 88, 90, 101, 102, 114, 121, 123, 129, 131, 132, 143, 157, 158, 166, 171, 189, 189, 192, 216, 222, 224, 245, 275, 283, 289, 310, 371, 386, 389, 412, 422, 461, 466, 547, 584, 613, 614, 638, 659, 746, 755]}, "(0, ζ, 0)": {"ζ = 0": [0, 0, 0, 38, 53, 60, 61, 76, 93, 101, 111, 114, 116, 125, 129, 131, 140, 142, 148, 158, 161, 164, 178, 185, 186, 217, 218, 220, 245, 269, 286, 305, 313, 370, 389, 399, 413, 441, 442, 466, 534, 546, 614, 614, 646, 659, 747, 770], "ζ = 1/4*": [17, 29, 35, 48, 54, 63, 67, 76, 93, 94, 102, 106, 118, 128, 133, 138, 140, 143, 151, 159, 162, 167, 175, 185, 193, 212, 213, 217, 245, 264, 285, 303, 315, 373, 387, 400, 410, 436, 439, 469, 506, 567, 607, 614, 639, 655, 752, 769], "ζ = 1/2": [16, 37, 44, 48, 61, 75, 77, 80, 80, 90, 98, 107, 125, 130, 134, 136, 138, 147, 149, 158, 160, 168, 178, 189, 199, 208, 209, 212, 246, 256, 284, 297, 320, 375, 383, 404, 407, 430, 439, 470, 492, 573, 604, 615, 628, 653, 757, 767]}, "(0, 0, ζ)": {"ζ = 0": [0, 0, 0, 53, 60, 61, 72, 79, 93, 103, 108, 114, 116, 125, 128, 130, 131, 140, 142, 159, 161, 163, 178, 186, 187, 217, 218, 224, 245, 279, 286, 311, 359, 370, 389, 389, 413, 424, 443, 466, 540, 546, 584, 614, 659, 711, 747, 754], "ζ = 1/4*": [25, 26, 55, 59, 66, 81, 85, 87, 91, 99, 105, 107, 119, 124, 131, 131, 139, 144, 147, 156, 160, 170, 185, 188, 191, 212, 212, 227, 262, 265, 274, 305, 343, 355, 394, 399, 418, 431, 437, 461, 524, 543, 594, 644, 662, 718, 740, 748], "ζ = 1/2": [47, 47, 59, 59, 83, 83, 92, 92, 93, 93, 105, 105, 121, 121, 128, 128, 149, 149, 159, 159, 174, 174, 178, 178, 207, 207, 222, 222, 253, 253, 289, 289, 339, 339, 401, 401, 427, 427, 442, 442, 533, 533, 617, 617, 715, 715, 733, 733]}}, "density_of_states": {"bin_width_cm-1": 40, "percent_of_modes": [3, 11, 14, 14, 10, 7, 5, 4, 2, 5, 5, 4, 1, 2, 1, 4, 2, 2, 4, 0]}, "mean_frequency_cm-1": 271, "mean_frequency_by_element_cm-1": {"Sb": 152, "O": 397, "Cl": 122}, "debye_temperature_of_the_mean_frequency_K": 520, "widest_gap_cm-1": 15, "branch_groups": [{"branches": 40, "range_cm-1": [0, 477], "kinetic_energy_percent": {"Sb": 44, "O": 41, "Cl": 15}}, {"branches": 8, "range_cm-1": [492, 770], "kinetic_energy_percent": {"O": 95}}], "zero_point_energy_meV_per_atom": 50.4, "vibrational_free_energy_meV_per_atom": {"50 K": 50, "100 K": 46, "200 K": 30, "298 K": 5, "600 K": -110, "1000 K": -319}, "vibrational_entropy_J_per_K_mol_atoms": {"50 K": 3.6, "100 K": 9.9, "200 K": 20.4, "298 K": 28.2, "600 K": 43.9, "1000 K": 56.2}, "isochoric_heat_capacity_J_per_K_mol_atoms": {"50 K": 6.2, "100 K": 12.1, "200 K": 18.1, "298 K": 20.9, "600 K": 23.7, "1000 K": 24.5}, "isochoric_specific_heat_at_298_K_J_per_g_K": 0.359, "mean_on_site_force_constant_N_per_m": {"Sb": 266, "O": 186, "Cl": 36}, "rms_displacement_along_one_axis_at_298_K_Å": null, "rms_displacement_along_one_axis_at_0_K_Å": null, "rms_displacement_by_axis_at_298_K_Å": null}, "ground_state": {"method": "r²SCAN", "program": "dft", "energy_above_hull_meV_per_atom": 4, "magnetic_order": "none"}, "notes_on_the_results": {"notes": ["The zone's boundary is listed only where a wave doubles the cell. The softest mode there has 43% of its kinetic energy on Sb, 30% on Cl and 27% on O.", "A mode at Γ or on the zone's boundary is too soft, beside the calculation's noise, to be sure of its frequency or that it's real, so the displacements are unsettled and may be far off, and the sums at 50 to 200 K are less sure than the rest."]}, "run_times": {"this_property": ["r²SCAN single point, 27 runs (16 atoms, 64 k-points): 24 to 39 s each on 4 vCPUs (AMD EPYC), summing to 16 min.", "r²SCAN single point, 85 runs (32 atoms, 32 k-points): 13 to 27 s each on 16 vCPUs (AMD EPYC), summing to 29 min.", "r²SCAN DFPT permittivity and Born charges with their ground state (16 atoms, 36 k-points, further k-points of its own for the field's response): 27 s on 16 vCPUs (AMD EPYC).", "phonopy, phonon spectrum and thermal properties from given force constants (16 atoms): 5 s on 4 vCPUs (AMD EPYC).", "phonopy, phonon density of states from given force constants (16 atoms): 3 s on 4 vCPUs (AMD EPYC).", "phonopy, phonon dispersion from given force constants (16 atoms): 2 s on 4 vCPUs (AMD EPYC).", "Together these used 8.9 vCPU-hours."]}}